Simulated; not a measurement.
{"formula": "K3Ag2PbCl9", "space_group": "P-3m1", "property": "plasma frequency and Fermi velocity", "method": {"name": "r²SCAN+rVV10", "program": "The DFT code and BoltzTraP2 26.3.1", "known_error": "In our tests on 28 metals, its plasma frequencies missed the measured ones by 13% in the median and were mostly too high, most of all in the magnets Fe and FeSn, at 1.7 and 2.6 times the measured."}, "notes": ["BoltzTraP2 interpolated the bands from 182 irreducible k-points. The sums over the Fermi surface are at 300 K, without spin–orbit coupling. The plasma frequency is Drude's, unscreened. All electrons are taken to have one mean free path λ, which isn't calculated. Correlations that make electrons heavier are left out."], "caution": "The crystal's structure or ground state is in some doubt; see the notes after the results.", "structure": {"cell": {"a": 7.287, "c": 9.132}, "sites": [["K", "1a", 0, 0, 0], ["K", "2d", "1/3", "2/3", 0.2814], ["Ag", "2d", "1/3", "2/3", 0.8409], ["Pb", "1b", 0, 0, 0.5], ["Cl", "3e", 0.5, 0, 0], ["Cl", "6i", 0.1692, 0.8308, 0.6746]], "relaxed_in": "r²SCAN+rVV10", "starting_structure": "a calculated one from the Alexandria database"}, "values": {"plasma_frequency_eV": 1.82, "rms_fermi_velocity_1e5_m_per_s": 3.32, "resistivity_times_mean_free_path_1e-16_ohm_m2": 51.2, "lowest_plasma_frequency_eV": 1.56, "highest_plasma_frequency_eV": 1.94, "resistivity_times_mean_free_path_along_best_axis_1e-16_ohm_m2": 46.4, "resistivity_times_mean_free_path_along_worst_axis_1e-16_ohm_m2": 64.7}, "ground_state": {"method": "r²SCAN+rVV10", "program": "dft", "energy_above_hull_meV_per_atom": 58, "magnetic_order": "none"}, "notes_on_the_results": {"notes": ["The plasma frequency is 1.94 eV in the ab plane and 1.56 along c, with a root mean square of 1.82. On their own k-mesh, these sums have 0.32 states per eV and atom at the Fermi level.", "The resistivity times λ is 46.4 × 10⁻¹⁶ Ω m² in the ab plane and 64.7 along c, with a harmonic mean of 51.2.", "The remaining notes are on the crystal's structure and ground state.", "The ground state's Fermi level lies about 1.0 eV below a gap of about 2.5 eV, with 2 holes between them for every 15 atoms.", "In our runs, under 1% of the halogen-rich crystals that began from a measured structure were metals without moments. So the real crystal may distort, split its valences or take moments, and have a gap, though HSE06 seldom opened one in such a metal's own structure."]}, "run_times": {"this_property": ["r²SCAN+rVV10 single point with band energies, 5 runs (15 atoms, 144 k-points): from 14 s (bands at 31 k-points) to 45 s (bands at 320 k-points) on 16 vCPUs (Intel Xeon), summing to 2.6 min.", "BoltzTraP2, band interpolation and Boltzmann transport, 3 runs (15 atoms, 3 bands): from 2 s (31 irreducible k-points) to 3 s (182 irreducible k-points) on 4 vCPUs (AMD EPYC), summing to 7 s.", "Together these used 42 vCPU-minutes."]}}